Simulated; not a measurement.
{"formula": "CuNiF6", "space_group": "R-3", "property": "electric field gradients and quadrupole couplings", "method": {"name": "r²SCAN+U (U = 2.4 eV on Ni)", "program": "our DFT code", "known_error": "In our tests on 74 crystals, none a known magnet or with a U, 83 quadrupole couplings lay typically 10% from the measured ones, but small ones can be far off, and in four salts with nearly degenerate d orbitals Fe's Mössbauer splittings were mostly 1.6 to 3 times too large."}, "notes": ["The gradients are for atoms at rest. Vzz is the tensor's principal value of largest size. A coupling is the size of eQVzz/h, for the isotope's tabulated quadrupole moment Q (Stone, IAEA, INDC(NDS)-0833, 2021).", "The gradient at Ni is less sure than the known error says. In our repeats of gradients over 0.3 × 10²¹ V/m² that passed our other checks, our DFT code's and VASP's sizes differed by over a quarter at 17 of 48 sites of Ni and 12 of 44 of Ir, against 4% of all others.", "The gradients are those of the magnetic state, whose order, uneven filling of the orbitals or slight distortion can give a site a gradient or an asymmetry that the structure's symmetry forbids. Where it makes a site's atoms differ, the largest is given. An NQR line leaves out the hyperfine field of that order, which would split it.", "The remaining notes are on the crystal's structure and ground state.", "r²SCAN+U can choose the wrong magnetic order, or give one to a crystal that really has none."], "caution": "The crystal's structure or ground state is in some doubt; see the notes after the results.", "values": {"sites": {"Cu": {"Vzz_1e21_V_per_m2": -0.192, "asymmetry": 0.0, "Vzz_axis": "along c", "isotope": "63Cu", "quadrupole_coupling_size_MHz": 1.02, "highest_NQR_line_MHz": 0.511}, "Ni": {"Vzz_1e21_V_per_m2": 15.6, "asymmetry": 0.0, "isotope": "61Ni", "quadrupole_coupling_size_MHz": 61.2, "highest_NQR_line_MHz": 30.6}, "F": {"Vzz_1e21_V_per_m2": 18.0, "asymmetry": 0.18}}}, "structure": {"cell": {"a": 4.894, "c": 12.991}, "sites": [["Cu", "3a", 0, 0, 0], ["Ni", "3b", 0, 0, 0.5], ["F", "18f", -0.0011, 0.3725, 0.2499]], "relaxed_in": "r²SCAN+U (U = 2.4 eV on Ni)", "starting_structure": "a calculated one from the Materials Cloud three-dimensional crystals database, as copied in the data set Massive Atomic Diversity"}, "ground_state": {"method": "r²SCAN+U", "program": "our DFT code", "energy_above_hull_meV_per_atom": 21, "magnetic_order": "ferrimagnetic", "kind_of_order_is_decided_in_this_method": false}, "notes_on_the_results": {"notes": ["By Löwdin's projections, Cu's d orbitals hold 8.76 electrons, and dxy + dx²−y² − (dxz + dyz)/2 − dz² is 0.00, with z along the axis of Vzz. These counts move charge from anions to cations, so they compare only between sites with like neighbours, and to about 0.03 electron. A positive imbalance makes Vzz more positive, but uneven p orbitals, which aren't counted, often outweigh it.", "The remaining notes are on the crystal's structure and ground state.", "The electrons with a U may settle in several states, and this is the lowest that a search found in this cell.", "The crystal has moments on Cu, which has no U, and in our tests on such compounds the gap in r²SCAN+U was typically a third of HSE06's."]}, "run_times": {"this_property": ["Our DFT code, r²SCAN+U single point with electric field gradients (8 atoms, 432 k-points, spin-polarised): 18 s on 4 vCPUs (AMD EPYC).", "Our DFT code, r²SCAN+U single point (8 atoms, 432 k-points, spin-polarised): 25 s on 4 vCPUs (Intel Xeon).", "Together these used 2.9 vCPU-minutes."]}}